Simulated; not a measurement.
{"formula": "YCuS2", "space_group": "P2_1/c", "property": "refractive index and optical absorption", "method": {"name": "r²SCAN by independent particles, moved to HSE06's gap, without excitons, local fields, phonons or spin–orbit coupling", "program": "dft", "known_error": "In our tests on 54 crystals with direct gaps over 1.2 eV, it missed the refractive index measured below the gap by 3% on average, while Abbe numbers were about a quarter too high, and absorption near the edge was often only half the measured."}, "notes": ["The onsets share the error of HSE06's gap. In our tests on 80 compounds of Cu or Ag, HSE06 missed the measured gap by 0.35 eV on average, and was usually too narrow.", "The remaining notes are on the crystal's structure and ground state.", "r²SCAN puts Cu's and Ag's filled d levels too high, so such a compound's gap is typically 0.6 to 1.1 eV too narrow, and can close."], "values": {"refractive_index_at_long_wavelengths": 2.77, "electronic_permittivity": 7.68, "refractive_index_at_589_nm": 3.06, "refractive_index_at_589_nm_by_polarisation": {"nearly perpendicular to the bc plane": 2.96, "along b": 3.1, "at 3° from c": 3.12}, "birefringence_at_long_wavelengths": 0.084, "birefringence_at_589_nm": 0.153, "abbe_number": null, "onset_of_direct_absorption_at_1_per_μm_eV": 2.31, "onset_above_band_gap_eV": 0.05, "onset_of_direct_absorption_at_10_per_μm_eV": 2.89, "direct_absorption_at_589_nm_per_μm": 0, "efficiency_of_an_ideal_solar_cell_0.5_μm_thick_by_direct_absorption_percent": 15.8}, "structure": {"cell": {"a": 6.38, "b": 6.99, "c": 6.725, "beta": 97.47}, "sites": [["Y", "4e", 0.1936, 0.0494, 0.3027], ["Cu", "4e", 0.4154, 0.6563, 0.4451], ["S", "4e", 0.0748, 0.7268, 0.4965], ["S", "4e", 0.4117, 0.1155, 0.7198]], "relaxed_in": "r²SCAN", "starting_structure": "a calculated one from the Alexandria database"}, "ground_state": {"method": "r²SCAN", "program": "dft", "energy_above_hull_meV_per_atom": 0, "magnetic_order": "none"}, "notes_on_the_results": {"notes": ["Every transition is moved up by 0.71 eV, which makes the least direct gap 2.25 eV, as in HSE06. That is also its band gap.", "The transition across r²SCAN's least direct gap, at Γ, is allowed: its Kane energy 2|p|²/m is 1.25 eV, as a mean over polarisations.", "Some polarisation reaches 1 per μm at 2.26 eV, and at 2.73 eV all of them do, a spread of 0.47 eV. The first polarisation lies at 33° from c and the last at 26° from a, 90° apart.", "Up to 9 eV, the mean ε₂, smoothed by 0.1 eV, has peaks of 8.2 at 3.8 eV, 8.5 at 4.8 eV and 8.1 at 7.2 eV.", "The mean index rises by 0.2865 from 656 to 486 nm, for an Abbe number of 7.2, which doesn't count, since the crystal absorbs at or near those wavelengths.", "Sunlight (AM1.5G) offers 9.7 mA/cm² above the band gap of 2.25 eV, of which a film 500 nm thick on a mirror, with no reflection at its front, absorbs 8.8. With only the radiative loss of a perfect absorber with that gap, a film's efficiency would be 15.8%."]}, "run_times": {"this_property": ["HSE06 single point with band energies (16 atoms, 36 k-points, bands at 4 k-points): 25 s on 16 vCPUs (AMD EPYC).", "r²SCAN single point with independent-particle optics (16 atoms, 60 k-points, 163 bands, k·p interpolation between the k-points): 1.8 min on 4 vCPUs (AMD EPYC).", "r²SCAN single point with independent-particle optics (16 atoms, 60 k-points, 1 k-point for the optics, 46 empty bands): 29 s on 4 vCPUs (AMD EPYC).", "Together these used 16 vCPU-minutes."]}}